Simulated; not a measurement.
{"formula": "BiOSe", "space_group": "I4/mmm", "property": "Seebeck coefficient against doping and temperature", "of": {"carriers": "holes"}, "method": {"name": "Boltzmann equation at a constant relaxation time, on HSE06's bands with spin–orbit coupling, as our own script fitted them to its levels and r²SCAN's", "program": "The DFT code and BoltzTraP2 26.3.1", "known_error": "In our tests on 16 doped crystals with gaps under 1 eV in r²SCAN, it missed 66 measured coefficients by 20 μV/K in the median, and nine in ten by under 70."}, "notes": ["BoltzTraP2 interpolated the bands from 593 k-points that symmetry leaves distinct, and misses further points near the edges by about 1 meV.", "Each mass is that of one parabolic band with as many holes and the same conductivity or Seebeck coefficient. Those are of the holes alone, and count the undoped crystal's own among them.", "The values without an axis are for grains of all orientations side by side.", "While one sign of carrier conducts, the coefficient depends on how the relaxation time changes with energy, and not on its length. The second set of values has scattering in proportion to the density of states, which in doped crystals missed measurements by more, nearly always falling short, and sometimes had the wrong sign.", "Doping only moves the Fermi level in the static crystal's bands, which is crude at 10²¹ per cm³. Phonon drag and polarons are left out, and whether the crystal can be so doped or so heated isn't calculated.", "The remaining notes are on the crystal's structure and ground state.", "With spin–orbit coupling a gap in r²SCAN is usually too narrow, so it needn't be nearer the real one than the gap without."], "caution": "Some of these results are doubtful; see the notes after them.", "values": {"net_doping_per_cm3": [1e+18, 1e+19, 1e+20, 1e+21], "seebeck_coefficient_microvolt_per_K": {"300 K": [679, 480, 285, 100], "600 K": [737, 544, 346, 149], "900 K": [26, 537, 378, 180]}, "seebeck_coefficient_with_scattering_by_density_of_states_microvolt_per_K": {"300 K": [626, 428, 239, 92], "600 K": [655, 521, 325, 138], "900 K": [-461, 268, 359, 169]}, "seebeck_coefficient_by_axis_microvolt_per_K": {"a": {"300 K": [676, 478, 283, 99], "600 K": [736, 543, 345, 149], "900 K": [51, 539, 378, 180]}, "c": {"300 K": [717, 519, 318, 108], "600 K": [747, 558, 358, 154], "900 K": [-174, 513, 383, 182]}}, "conductivity_over_relaxation_time_1e18_per_ohm_m_s": {"300 K": [0.044, 0.44, 4.4, 43], "600 K": [0.041, 0.41, 4.1, 39], "900 K": [0.13, 0.39, 3.7, 35]}, "conductivity_over_relaxation_time_by_axis_1e18_per_ohm_m_s": {"a": {"300 K": [0.061, 0.61, 6.1, 59], "600 K": [0.057, 0.57, 5.6, 53], "900 K": [0.17, 0.54, 5.1, 49]}, "c": {"300 K": [0.0083, 0.083, 0.88, 10], "600 K": [0.0095, 0.095, 0.95, 9.6], "900 K": [0.043, 0.096, 0.9, 8.8]}}, "undoped_seebeck_coefficient_microvolt_per_K": {"600 K": -287, "900 K": -223}, "undoped_seebeck_coefficient_with_scattering_by_density_of_states_microvolt_per_K": {"600 K": -713, "900 K": -486}, "undoped_seebeck_coefficient_by_axis_microvolt_per_K": {"a": {"600 K": -265, "900 K": -201}, "c": {"600 K": -473, "900 K": -377}}, "undoped_conductivity_over_relaxation_time_1e18_per_ohm_m_s": {"600 K": 0.0048, "900 K": 0.14}, "undoped_conductivity_over_relaxation_time_by_axis_1e18_per_ohm_m_s": {"a": {"600 K": 0.0065, "900 K": 0.19}, "c": {"600 K": 0.0016, "900 K": 0.054}}, "undoped_carriers_of_each_sign_per_cm3": {"600 K": 3.5e+16, "900 K": 1.1e+18}, "fermi_level_below_the_valence_band_top_eV": {"300 K": [-0.14, -0.08, -0.01, 0.08], "600 K": [-0.33, -0.21, -0.09, 0.06], "900 K": [-0.5, -0.36, -0.18, 0.03]}, "conductivity_mass_in_electron_masses": {"300 K": [0.64, 0.64, 0.64, 0.66], "600 K": [0.69, 0.69, 0.69, 0.73], "900 K": [0.75, 0.75, 0.76, 0.8]}, "seebeck_mass_in_electron_masses": {"300 K": [4.2, 4.2, 4.2, 3.6], "600 K": [3.4, 3.4, 3.4, 3.0], "900 K": [3.0, 3.0, 2.9, 2.7]}, "highest_power_factor_over_relaxation_time_1e10_W_per_m_K2_s": {"300 K": 52, "600 K": 89, "900 K": 110}, "doping_at_that_power_factor_per_cm3": {"300 K": 5e+20, "600 K": 7e+20, "900 K": 1e+21}, "seebeck_coefficient_at_that_power_factor_microvolt_per_K": {"300 K": 160, "600 K": 178, "900 K": 180}, "gap_of_these_bands_eV": 0.86}, "structure": {"cell": {"a": 3.994, "c": 15.541}, "sites": [["Bi", "4e", 0, 0, 0.1694], ["O", "4d", 0, 0.5, 0.25], ["Se", "4e", 0, 0, 0.4245]], "relaxed_in": "r²SCAN", "starting_structure": "a calculated one from the Alexandria database"}, "ground_state": {"method": "r²SCAN", "program": "dft", "energy_above_hull_meV_per_atom": 39, "magnetic_order": "none"}, "notes_on_the_results": {"notes": ["The bands are r²SCAN's, corrected by a fit to HSE06's own levels at 42 k-points. Near the edges the fit misses a point that is left out of it by about 4 meV, on average.", "The bands have a gap of 0.86 eV, against a gap of 0.50 eV in r²SCAN with spin–orbit coupling.", "Within 0.3 eV of their top, the valence bands have maxima at the zone-boundary point k = (0.5, 0, 0.5) (2 valleys) and at a point near k = (0.33, 0.15, 1) (4 valleys, 0.03 eV lower). Here k is in the reciprocal axes of the conventional cell. Valleys with a barrier of under 15 meV between them count as one.", "The undoped crystal's own electrons and holes change the coefficient by 10 μV/K or more up to 10¹⁹ per cm³ at 900 K, and the second set's often at heavier doping and lower temperature too. Those values hang on the gap, and on giving electrons and holes the same relaxation time.", "The undoped values hang on the gap, and the coefficient above all on the assumption that electrons and holes have the same relaxation time. At 600 K they hold only for a perfect crystal, since a real one's defects can outnumber so few carriers. At 300 K the gap is too wide for the sums to give them.", "The highest power factor is sought among the dopings of 10¹⁷ to 10²¹ per cm³ that give the coefficient the carriers' own sign, and leave the Fermi level within 0.5 eV of the gap. At 900 K it is still rising at one of those limits.", "The remaining notes are on the crystal's structure and ground state.", "Spin–orbit coupling narrows the gap in r²SCAN little, if at all. In our tests on such compounds of Pb, Bi or Po, that gap was typically 20 to 30% narrower than HSE06's, which may itself be too wide."]}, "run_times": {"this_property": ["r²SCAN+SOC single point with band energies, 5 runs (6 atoms, 144 k-points): from 9 s (bands at 48 k-points) to 18 s (bands at 167 k-points) on 16 vCPUs (AMD EPYC), summing to 76 s.", "r²SCAN+SOC single point with band energies, 3 runs (6 atoms, 144 k-points): from 14 s (bands at 4 k-points) to 16 s (bands at 21 k-points) on 4 vCPUs (AMD EPYC), summing to 46 s.", "Gaussian-process model of a hybrid's correction to the bands, 3 runs: 2 to 4 s each on 4 vCPUs (AMD EPYC), summing to 8 s.", "HSE06+SOC single point with band energies, 2 runs (6 atoms, 75 k-points, light settings): 49 s (bands at 18 k-points) and 74 s (bands at 12 k-points) on 16 vCPUs (AMD EPYC).", "BoltzTraP2, band interpolation and Boltzmann transport (6 atoms, 4 bands, 593 irreducible k-points): 37 s on 4 vCPUs (AMD EPYC).", "BoltzTraP2, band interpolation and search for valleys (6 atoms, 4 bands, 593 irreducible k-points): 37 s on 4 vCPUs (AMD EPYC).", "Together these used 62 vCPU-minutes."]}}